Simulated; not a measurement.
{"formula": "Rb2HgGeBr6", "space_group": "R-3", "property": "refractive index and optical absorption", "method": {"name": "r²SCAN+rVV10 by independent particles, moved to HSE06's gap, without excitons, local fields, phonons or spin–orbit coupling", "program": "dft", "known_error": "In our tests on 54 crystals with direct gaps over 1.2 eV, it missed the refractive index measured below the gap by 3% on average, while Abbe numbers were about a quarter too high, and absorption near the edge was often only half the measured."}, "notes": ["The onsets share the error of HSE06's gap. In our tests on 31 oxides and halides of Zn, Cd, Ga, In, Ge, Sn or Sb, HSE06's gap was nearly always narrower than the measured one, by 0.55 eV on average.", "Coordinates of k are in the reciprocal axes of the conventional cell."], "caution": "The crystal's structure or ground state is in some doubt; see the notes after the results.", "structure": {"cell": {"a": 7.8, "c": 18.553}, "sites": [["Rb", "6c", 0, 0, 0.2499], ["Hg", "3a", 0, 0, 0], ["Ge", "3b", 0, 0, 0.5], ["Br", "18f", 0.0041, 0.4465, 0.2495]], "relaxed_in": "r²SCAN+rVV10", "starting_structure": "a calculated one from the Alexandria database"}, "values": {"refractive_index_at_long_wavelengths": 2.39, "electronic_permittivity": 5.69, "refractive_index_at_589_nm": 2.34, "refractive_index_at_589_nm_by_polarisation": {"across c": 2.35, "along c": 2.32}, "birefringence_at_long_wavelengths": 0.026, "birefringence_at_589_nm": 0.031, "abbe_number": null, "onset_of_direct_absorption_at_1_per_μm_eV": 1.93, "onset_above_band_gap_eV": 0.94, "onset_of_direct_absorption_at_10_per_μm_eV": 1.93, "direct_absorption_at_589_nm_per_μm": 50, "efficiency_of_an_ideal_solar_cell_0.5_μm_thick_by_direct_absorption_percent": 10.0}, "ground_state": {"method": "r²SCAN+rVV10", "program": "dft", "energy_above_hull_meV_per_atom": 31, "magnetic_order": "none"}, "notes_on_the_results": {"notes": ["Every transition is moved up by 0.48 eV, which makes the least direct gap 1.93 eV, as in HSE06. The band gap in HSE06 is 0.99 eV, and without phonons nothing is absorbed between the two.", "The transition across r²SCAN+rVV10's least direct gap, at a point near k = (0.51, −0.13, 0.83), is allowed: its Kane energy 2|p|²/m is 2.35 eV, as a mean over polarisations (3.2 across c and 0.67 along c).", "Up to 9 eV, the mean ε₂, smoothed by 0.1 eV, has peaks of 11 at 2.1 eV, 5.1 at 4.4 eV and 4.0 at 5.4 eV.", "Light of 589 nm lies above the direct gap, so the index there is the real part of a complex one, which we haven't tested and which can change fast with the wavelength. The mean index doesn't rise from 656 nm to 486, where it is 3.83 and 1.70, so it has no Abbe number.", "Sunlight (AM1.5G) offers 48.9 mA/cm² above the band gap of 0.99 eV, of which a film 500 nm thick on a mirror, with no reflection at its front, absorbs 16.2 by direct transitions. With only the radiative loss of a perfect absorber with that gap, a film's efficiency would be 10.0%. With so indirect a gap a real film also absorbs with a phonon's help, as silicon does, and could be far more efficient.", "The remaining notes are on the crystal's structure and ground state.", "The crystal's relaxation began in space group R3 with 10 atoms in the primitive cell, and ended within 0.03 Å of the higher symmetry of space group R-3.", "At its size, the gap in r²SCAN+rVV10 is typically 20 to 40% too narrow, by our tests, and can be under half the real one."]}, "run_times": {"this_property": ["HSE06 single point with band energies (10 atoms, 4×4×4 k-mesh, bands at 2 k-points): 91 s on 16 vCPUs (Intel Xeon).", "r²SCAN+rVV10 single point with independent-particle optics (10 atoms, 5×5×5 k-mesh, 104 bands, k·p interpolation between the k-points): 1.9 min on 4 vCPUs (Intel Xeon).", "r²SCAN+rVV10 single point with independent-particle optics (10 atoms, 5×5×5 k-mesh, 1 k-point for the optics, 17 empty bands): 64 s on 4 vCPUs (Intel Xeon).", "Together these used 36 vCPU-minutes."]}}